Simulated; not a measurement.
{"material": "amorphous Si₈₁La₁₉ oxide", "family": "silicate glasses and oxynitrides", "design": {"base": "Si", "second": "La", "second_percent": 19, "third": null, "third_percent": 0, "fourth": null, "fourth_percent": 0, "nitrogen": 0}, "nominal_atomic_percent": {"La": 6.54, "O": 65.58, "Si": 27.88}, "method": "One cell of this glass, which learned potentials quenched from the melt and DFT then relaxed. One cell's values scatter about the glass's. Springs kept the hot anions from pairing. So fast a quench leaves more disorder than a real glass has, and the composition may really crystallise or unmix. VASP then calculated the cells in r²SCAN+rVV10 at one k-point, without spin. A learned potential proposes how the ions follow a strain or a field, and directions in which it slides are pinned. That can leave one cell's modulus a fifth too high. The moduli are Voigt's averages, an upper bound. Neighbours are counted within 1.32 times the cation's usual distance to its three nearest anions, and their means are over the cations. The mean bond length averages each kind of bond's median. The formation energy is from the elements' crystals and molecules, with no correction. The electrons' responses are plain r²SCAN's. The spectrum is of independent electrons on a finer mesh, with the empty bands raised by HSE06's shift. Tauc's line is fitted where α is 30,000 to 200,000 per cm, and no gap is given where it ends well below the cells' lowest transitions. The index is at 633 nm, from ε∞ in a finite field, with that spectrum's dispersion.", "check_against_measurements": {"summary": "Against measurements on dense films and bulk glasses of oxides and oxynitrides, this method's mean error, and its root-mean-square error in a change, were: density 1% low and 5% (45 cases); Young's modulus 18% low and 21% (29 cases); index 1% high and 3% (34 cases); dielectric constant κ 3% low and 37% (76 cases); Tauc gap 13% low and 23% (31 cases, and 1 with no value). Over amorphous materials of all sorts, they were 1% high and 2% for 50 bond lengths, and 1% high and 13% for 53 coordination numbers. No formation energy or thermal conductivity was compared.", "properties": {"density": {"bar": "met", "least_change_taken_as_resolved": "12%"}, "Young's modulus": {"bar": "missed, with an error in a change of 21% (23% among films), against a bar of 11% and 64% for predicting no change", "least_change_taken_as_resolved": "26%"}, "refractive index": {"bar": "missed, with an error in a change of 4.1% among films, against a bar of 3.5% and 19% for predicting no change", "least_change_taken_as_resolved": "7%"}, "dielectric constant κ": {"bar": "missed, with an error in a change of 37% (45% among films), against a bar of 15% and 90% for predicting no change", "least_change_taken_as_resolved": "57%"}, "Tauc gap": {"bar": "missed, with an error in a change of 23%, against a bar of 9% and 39% for predicting no change", "least_change_taken_as_resolved": "26%"}, "mean bond length": {"bar": "missed, with an error in a change of 2.7% among films, against a bar of 2% and 22% for predicting no change", "least_change_taken_as_resolved": "4%"}, "mean coordination number": {"bar": "missed, with an error in a change of 13% (15% among films), against a bar of 10% and 69% for predicting no change", "least_change_taken_as_resolved": "17%"}}}, "atoms_in_the_cell": {"La": 6, "O": 65, "Si": 28}, "density_g_per_cm3": 3.009, "youngs_modulus_gpa": 48.769, "mean_coordination": 4.441, "mean_bond_length_angstrom": 1.854, "formation_energy_ev_per_atom": -3.088, "bulk_modulus_gpa": 31.505, "shear_modulus_gpa": 19.633, "failures": [], "structure_from_the_learned_potential": {"cubic_cell_side_angstrom": 11.472, "positions_angstrom": {"La": [[4.276, 10.745, 3.75], [11.062, 1.771, 1.522], [11.352, 7.347, 6.016], [1.846, 10.442, 6.452], [9.543, 2.326, 9.286], [6.726, 7.602, 4.626]], "O": [[5.066, 2.256, 7.64], [7.158, 5.781, 3.544], [8.55, 1.369, 2.117], [2.508, 6.309, 4.882], [10.394, 4.096, 8.25], [11.406, 10.84, 10.572], [2.814, 3.78, 6.038], [4.73, 7.569, 3.647], [1.187, 7.871, 0.479], [4.287, 11.232, 8.197], [7.403, 2.835, 8.832], [0.431, 2.765, 6.542], [9.079, 2.669, 0.067], [8.793, 6.747, 9.02], [10.002, 6.605, 0.001], [2.621, 1.382, 6.998], [4.698, 10.445, 1.091], [2.798, 2.686, 11.128], [2.271, 7.183, 9.758], [1.825, 8.263, 7.396], [1.792, 0.431, 0.657], [8.291, 10.95, 6.691], [1.934, 0.773, 9.551], [8.453, 8.582, 10.923], [0.204, 2.434, 10.573], [11.148, 7.072, 2.416], [1.966, 11.119, 4.045], [8.637, 7.741, 1.957], [10.61, 8.515, 9.532], [0.139, 9.525, 4.903], [0.478, 9.62, 2.273], [4.83, 0.542, 10.693], [3.188, 8.942, 5.102], [6.245, 0.198, 2.418], [4.669, 5.738, 6.116], [5.321, 9.552, 10.139], [4.348, 7.201, 8.223], [4.102, 1.408, 1.635], [2.317, 5.798, 7.444], [2.212, 7.771, 2.882], [6.33, 8.45, 0.938], [7.314, 1.322, 5.239], [1.994, 3.257, 8.64], [9.387, 2.768, 6.292], [4.462, 0.406, 5.656], [5.597, 4.742, 8.362], [2.32, 9.774, 10.469], [11.02, 0.318, 3.218], [1.643, 2.568, 2.059], [10.872, 5.156, 5.827], [7.275, 3.73, 1.749], [6.761, 6.815, 7.159], [6.354, 10.053, 5.064], [9.293, 10.905, 9.118], [7.673, 8.954, 8.252], [9.073, 7.621, 6.418], [6.588, 1.579, 0.399], [9.375, 5.181, 2.233], [6.767, 11.338, 8.889], [8.361, 3.508, 4.081], [6.889, 3.642, 6.337], [3.825, 8.063, 0.249], [8.231, 10.304, 1.371], [8.405, 10.882, 3.917], [0.064, 10.373, 7.891]], "Si": [[7.817, 2.398, 1.007], [2.646, 1.865, 1.06], [3.075, 5.359, 6.066], [2.399, 8.223, 10.968], [3.212, 7.646, 4.154], [4.234, 1.002, 7.101], [7.856, 11.42, 2.498], [8.156, 7.508, 7.72], [7.981, 10.527, 8.216], [5.323, 0.599, 0.856], [1.692, 2.374, 9.968], [5.037, 9.125, 0.214], [10.627, 3.82, 6.694], [9.505, 7.555, 10.245], [0.893, 8.097, 2.045], [10.755, 10.131, 9.233], [0.481, 10.563, 3.637], [9.798, 6.612, 1.633], [1.535, 11.172, 10.69], [1.939, 2.856, 7.069], [5.276, 11.06, 9.492], [5.348, 6.104, 7.564], [7.981, 2.795, 5.478], [7.518, 11.163, 5.272], [2.693, 7.196, 8.207], [7.907, 8.789, 0.941], [7.99, 4.586, 2.931], [6.287, 3.331, 7.841]]}}, "structure_relaxed_by_dft": {"cubic_cell_side_angstrom": 11.364, "positions_angstrom": {"La": [[4.268, 10.572, 3.71], [10.999, 2.025, 1.585], [11.191, 7.214, 5.638], [1.755, 10.328, 6.415], [9.527, 2.44, 9.175], [6.592, 7.458, 4.689]], "O": [[5.01, 2.171, 7.645], [7.058, 5.714, 3.49], [8.51, 1.359, 2.044], [2.532, 6.185, 4.688], [10.39, 4.174, 8.055], [11.284, 10.837, 10.607], [2.873, 3.688, 5.888], [4.674, 7.664, 3.52], [1.118, 7.772, 0.508], [4.185, 11.026, 8.1], [7.34, 2.858, 8.802], [0.463, 2.726, 6.388], [9.014, 2.739, 0.044], [8.83, 6.635, 8.931], [9.975, 6.498, 0.049], [2.607, 1.312, 6.883], [4.617, 10.313, 1.094], [2.872, 2.728, 11.01], [2.108, 7.103, 9.628], [1.556, 8.09, 7.256], [1.836, 0.509, 0.715], [8.317, 10.828, 6.643], [1.941, 0.801, 9.497], [8.322, 8.385, 10.835], [0.268, 2.542, 10.49], [11.038, 7.0, 2.517], [1.968, 10.965, 3.969], [8.561, 7.618, 1.994], [10.548, 8.505, 9.564], [0.046, 9.509, 4.817], [0.315, 9.602, 2.198], [4.749, 0.487, 10.582], [3.179, 8.798, 5.199], [6.224, 0.159, 2.381], [4.657, 5.737, 6.027], [5.277, 9.388, 10.053], [4.173, 7.168, 8.114], [4.143, 1.439, 1.64], [2.264, 5.684, 7.265], [2.127, 7.903, 2.927], [6.242, 8.321, 0.989], [7.215, 1.267, 5.238], [2.04, 3.237, 8.496], [9.288, 2.704, 6.26], [4.524, 0.386, 5.579], [5.413, 4.679, 8.319], [2.26, 9.688, 10.412], [10.953, 0.486, 3.196], [1.735, 2.704, 2.061], [10.732, 5.02, 5.511], [7.148, 3.666, 1.715], [6.671, 6.738, 7.227], [6.383, 9.875, 5.032], [9.172, 10.856, 9.143], [7.708, 8.847, 8.196], [8.943, 7.438, 6.288], [6.571, 1.494, 0.318], [9.307, 5.05, 2.242], [6.653, 11.196, 8.739], [8.237, 3.43, 4.055], [6.784, 3.607, 6.314], [3.741, 7.913, 0.232], [8.191, 10.161, 1.347], [8.409, 10.802, 3.88], [0.085, 10.436, 7.949]], "Si": [[7.748, 2.372, 0.945], [2.702, 1.937, 1.072], [3.08, 5.274, 5.911], [2.308, 8.115, 10.857], [3.185, 7.613, 4.114], [4.217, 0.928, 7.025], [7.842, 11.3, 2.454], [8.125, 7.386, 7.665], [7.938, 10.431, 8.162], [5.291, 0.561, 0.838], [1.75, 2.413, 9.867], [4.957, 8.973, 0.236], [10.549, 3.778, 6.512], [9.474, 7.458, 10.185], [0.815, 8.092, 2.047], [10.65, 10.121, 9.269], [0.436, 10.546, 3.564], [9.722, 6.501, 1.671], [1.531, 11.121, 10.662], [1.965, 2.801, 6.933], [5.19, 10.884, 9.387], [5.226, 6.067, 7.545], [7.868, 2.738, 5.462], [7.516, 11.02, 5.238], [2.508, 7.088, 8.069], [7.819, 8.645, 0.963], [7.875, 4.501, 2.903], [6.184, 3.294, 7.825]]}}, "run_times": ["melt and quench on the learned potential PET-MAD-S 1.6 (with VASP's single points, to correct its pressure), 6 runs (96 to 104 atoms): 3,174 to 5,737 s each on 4 vCPUs (AMD EPYC, Intel Xeon).", "r²SCAN+rVV10 relaxation in VASP, 6 runs (96 to 104 atoms): 253 to 920 s each on 16 vCPUs (AMD EPYC).", "r²SCAN response to a field in VASP, 4 runs (96 to 104 atoms): 1,295 to 2,227 s each on 16 vCPUs (AMD EPYC).", "r²SCAN response to a field in VASP (again, by damped steps, as the Born charges had missed their sum rule), 2 runs (99 atoms): 2,414 to 3,061 s each on 16 vCPUs (AMD EPYC).", "r²SCAN+rVV10 force constants in VASP, 4 runs (96 to 104 atoms): 592 to 886 s each on 16 vCPUs (AMD EPYC).", "r²SCAN+rVV10 elastic constants in VASP, 6 runs (96 to 104 atoms): 725 to 1,534 s each on 16 vCPUs (AMD EPYC, Intel Xeon).", "HSE06 levels in VASP, 4 runs (96 to 104 atoms): 158 to 246 s each on 16 vCPUs (AMD EPYC, Intel Xeon).", "r²SCAN optical spectrum in VASP, 4 runs (96 to 104 atoms): 501 to 967 s each on 16 vCPUs (AMD EPYC)."]}